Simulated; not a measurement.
{"formula": "BiCuF6", "space_group": "R-3", "property": "pair of antisites", "of": {"defect": "Bi and Cu on each other's sites", "charge": 0}, "method": {"name": "r²SCAN supercell, relaxed in a fixed cell", "program": "dft", "known_error": "It wasn't checked against measurement; in our tests larger cells changed it by up to 0.52 eV, and may change it by more where the two atoms aren't neighbours or leave their sites."}, "notes": ["Two nearby atoms of unlike elements, from among Bi and Cu, were exchanged in an antiferromagnetic supercell of 64 atoms that repeats every 10.5 Å, and all atoms were relaxed in the fixed cell.", "Only the neutral defect was calculated, though in a crystal with a gap a charged one may cost less.", "The values leave out spin–orbit coupling.", "The remaining notes are on the crystal's structure and ground state.", "r²SCAN can choose the wrong magnetic order, or give one to a crystal that really has none."], "caution": "The crystal's structure or ground state is in some doubt; see the notes after the results.", "structure": {"cell": {"a": 5.244, "c": 14.45}, "sites": [["Bi", "3a", 0, 0, 0], ["Cu", "3b", 0, 0, 0.5], ["F", "18f", 0.0365, 0.3773, 0.2432]], "relaxed_in": "r²SCAN", "starting_structure": "a calculated one, made by putting other elements into a structure from the Materials Project or the Crystallography Open Database and relaxing it with the learned potential PET-OMat"}, "values": {"energy_to_exchange_two_nearby_atoms_eV": 0.4}, "ground_state": {"method": "r²SCAN", "program": "dft", "energy_above_hull_meV_per_atom": 31, "magnetic_order": "antiferromagnetic"}, "notes_on_the_results": {"notes": ["The pair is Bi–Cu (3.86 Å), whose exchange takes 0.40 eV.", "The mean distance to the atoms that were nearest to each site goes from 2.25 to 1.91 Å with Cu on Bi's site (6 F) and from 1.89 to 2.24 Å with Bi on Cu's site (6 F). The distances that shorten by 0.4 Å or more, to under 3.6 Å, are 1 Cu–F from 2.25 to 1.84 Å, 1 Bi–Cu from 3.87 to 3.38 Å, 1 Bi–F from 3.67 to 2.51 Å, 1 Bi–F from 3.67 to 2.63 Å, 1 Bi–F from 3.67 to 2.83 Å, 2 Bi–F from 4.00 to 2.87 Å and 25 more, which may include new bonds. In all, 5 F move by 0.7 to 1.0 Å.", "The exchanged atoms' moments: Cu +1.1 μB, against +1.2 on its own site. Each is counted in a sphere whose size follows the atom's shortest bond, so part of a change can come from that. The crystal's gap in r²SCAN is 0.96 eV, and the swap leaves 3.0 empty states in it, about 0.6 eV above the valence band (from 0.4 to 0.8 eV in this cell).", "A learned potential (PET-OMat) gave DFT its first guess, and found no other low minimum by pushing the atoms around this pair, leaving aside any in which it goes back.", "The remaining notes are on the crystal's structure and ground state.", "In its magnetic order, a distortion strains the crystal by up to 0.3%, which is averaged out in the structure that is given.", "Without a U, the gap in r²SCAN of a compound with moments on an open d shell can be several times too narrow."]}, "run_times": {"this_property": ["The learned potential PET-OMat, relaxations of a supercell with an antisite pair (64 atoms, 1 defect position): 72 s on 16 vCPUs (AMD EPYC).", "r²SCAN relaxation in a fixed cell, 2 runs (64 atoms, 12 k-points, spin-polarised): 1.9 min (6 steps) and 2.9 min (9 steps) on 16 vCPUs (Intel Xeon).", "r²SCAN single point, 5 runs (spin-polarised): from 9 s (16 atoms, 48 k-points) to 5.1 min (64 atoms, 48 k-points) on 16 vCPUs (Intel Xeon), summing to 12 min.", "Together these used 4.9 vCPU-hours.", "Its runs, timed or not, include those on the perfect crystal."]}}